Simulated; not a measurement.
{"material": "A monolayer of NbOBr₂, of NbOI₂'s type, at −1% biaxial strain", "series": ["A monolayer of NbOBr₂: the biaxial strain changes"], "method": "Plane-wave PAW DFT in VASP, with static nuclei and a dipole correction, for a free-standing layer. It's relaxed in r²SCAN+rVV10 at 700 eV and 8×6 k-points, and everything is relaxed again in each of r²SCAN, PBEsol and LDA. The strain is from each method's own relaxed lattice (positive is tensile), and is held. No larger cell was tried, so an antipolar or other form could lie lower. HSE06 gives single points on the r²SCAN+rVV10 structures, at 450 eV and 6×4 k-points. Levels are generalised Kohn–Sham ones, on the mesh and the lines of symmetry, or for HSE06 on its mesh and at the main method's edges and valleys. Spin–orbit coupling is left out unless it's named, and starts with spin were tried in r²SCAN+rVV10. The layer's type of structure is assumed, and it may never have been made in that form. The polar form is tested by shaking it and relaxing it again without symmetry, in one cell. A reversal is the same in every cell, on the polar form's lattice. Its path is a climbing-image elastic band without symmetry, by way of the lowest of several forms that lie midway between the polarities. Any other of those that lies under that band's top gets a band too, and the lowest top, to within 1%, is the barrier. It's tested for a lower way beside it, by its curvatures or, if it's a midway form, by a shake. HSE06's barrier is only the highest of its energies at the summits and wells of r²SCAN+rVV10's path, and not its own saddle's. Real layers switch by nuclei and moving walls, so the barrier gives no coercive field or Curie temperature. The FFT grids are set by hand, so that compared runs share them, and VASP warns wherever one is under its accurate size.", "definitions": "The layer has metal–oxygen chains along x, which halogens bridge along y, in a rectangular cell of 8 atoms. Its polar shift is the metals' along x, from midway between their oxygens. The pairing is the difference between the long and short metal–metal distances along y. The polarisation is the dipole per area, from Berry phases on the straight way from no shift, and the effective charge is a metal's share of that dipole over the shift. The barrier is the top of the path over the polar form, with that form's lattice held.", "known_errors": ["Against measurements, r²SCAN+rVV10's mean absolute error, as a share of their mean, is 0.4% for lattice constants (16 values; 8% in changes between like cases, with 15 of 16 the right way; mark met); 21% for polar displacements in the types of NbOI₂ and CuInP₂S₆ (8 values, mostly too low; 33% in changes between like cases, with 5 of 5 the right way; mark missed); 5% for the metals' pairing in NbOI₂'s type (3 values, mostly too high; 16% in changes between like cases, with 3 of 3 the right way; mark met); and it's right on whether one cell is polar, antipolar or centred for 17 of 17 compounds (mark met). The marks are our own, and were set beforehand. Nearly all those measurements are of bulk crystals, and some at room temperature. They don't include the lattices of SnS, SnSe, GeS or GeSe, on which the methods differ far more.", "Polarisations and barriers weren't checked against measurements. In an early sample of these monolayers, r²SCAN+rVV10's barriers differ from the RPA's by 4.6% (4 cases, mostly above, and 8% at worst). A barrier depends steeply on the lattice. Repeats with other shakes and four times the search found no lower form, and moved the relaxed barriers by up to 0.2 meV a cell in SnS, GeSe and In₂Se₃, and 2.5 meV (0.9%) in CuInP₂S₆.", "In an early sample, Quantum ESPRESSO differs from VASP by 0.1% (2 cases, mostly below, and 0.8% at worst) in the polarisation, and 3.0% (2 cases, and 47% at worst) in the barrier. Each such percentage is the sum of the differences' sizes over the sum of the values'. A later case can differ by more than the sample's worst.", "Band edges and gaps weren't checked against measurements. These methods' gaps, HSE06's included, are usually under a free layer's quasiparticle gap."], "verdict": {"r²SCAN+rVV10": "The polar form is a local minimum.", "r²SCAN": "The polar form is a local minimum.", "PBEsol": "The polar form is a local minimum.", "LDA": "It has no polar well along x. When shaken it falls by 2.4 meV a cell, to a form whose shift is 0.00 Å in size. So no barrier is given.", "methods_agree_on_whether_it_has_a_stable_polar_form": "no"}, "form_relaxed_from_a_polar_start": {"r²SCAN+rVV10": {"lattice_A": [3.83, 6.929], "thickness_A": 4.22, "polar_shift_A": 0.067, "pairing_A": 0.972}, "r²SCAN": {"lattice_A": [3.846, 6.963], "thickness_A": 4.22, "polar_shift_A": 0.09, "pairing_A": 0.984}, "PBEsol": {"lattice_A": [3.825, 6.896], "thickness_A": 4.18, "polar_shift_A": 0.049, "pairing_A": 0.941}, "LDA": {"lattice_A": [3.776, 6.834], "thickness_A": 4.16, "polar_shift_A": 0.0, "pairing_A": 0.923}, "r²SCAN+rVV10_bonds_A": ["Nb: 1 O at 1.85, 1 O at 1.98, 2 Br at 2.59, 2 Br at 2.67"], "tension_along_x_and_y_N_per_m": {"r²SCAN+rVV10": [-1.27, -0.8], "r²SCAN": [-1.22, -0.8], "PBEsol": [-1.2, -0.73], "LDA": [-2.49, -0.68]}, "polarisation_pC_per_m": {"r²SCAN+rVV10": 83.0, "r²SCAN": 108.0, "PBEsol": 64.0, "HSE06": 81.0}, "effective_charge_e": {"r²SCAN+rVV10": 10.2, "r²SCAN": 10.0, "PBEsol": 10.7, "HSE06": 10.0}, "gap_eV": {"r²SCAN+rVV10": 1.071, "r²SCAN": 1.085, "PBEsol": 0.765, "PBEsol with spin–orbit coupling": 0.761, "LDA": 0.694, "HSE06": 1.792}, "valence_and_conduction_edges_against_the_vacuum_above_eV": {"r²SCAN+rVV10": [-6.025, -4.954], "r²SCAN": [-6.001, -4.916], "PBEsol": [-5.682, -4.917], "PBEsol with spin–orbit coupling": [-5.674, -4.914], "LDA": [-5.859, -5.166], "HSE06": [-6.48, -4.689]}, "their_places": {"r²SCAN+rVV10": ["X", "Y"], "PBEsol with spin–orbit coupling": ["0.58 of the way from X to S", "Y"], "HSE06": ["X", "Y"]}}, "other_forms'_energies_on_that_lattice_meV_per_cell": {"with no polar shift": {"r²SCAN+rVV10": 4.3, "r²SCAN": 13.04, "PBEsol": 1.31, "LDA": 0.0, "HSE06": 18.41}, "with the cell's two metals shifted opposite ways": {"r²SCAN+rVV10": 2.88, "r²SCAN": 5.05, "PBEsol": 1.27, "LDA": "relaxes to no shift"}}, "reversal_with_the_lattice_held": {"barrier_meV_per_cell": {"r²SCAN+rVV10": 3.15, "r²SCAN": 7.95, "PBEsol": 1.31, "HSE06": 11.56}, "methods_agree_that_the_top_is_above_the_polar_form": "yes", "route": {"r²SCAN+rVV10": "By the form with the cell's two metals shifted opposite ways, which is its top to within 0.5 meV.", "r²SCAN": "By the form with the cell's two metals shifted opposite ways, with a top on each side of that.", "PBEsol": "By the form with no polar shift, which is its top to within 0.5 meV."}, "r²SCAN+rVV10_path": {"note": "The second half is the first one's image. The band also made a detour and came back. Those images are left out, and the short cut that this leaves wasn't relaxed.", "distance_over_all_atoms_A": [0.0, 0.09, null], "energy_meV_per_cell": [0.0, 3.2, 2.9], "polar_shift_A": [0.07, 0.02, 0.0], "bonds_at_the_top_A": ["Nb: 1 O at 1.90, 1 O at 1.93, 2 Br at 2.58, 2 Br at 2.67", "Nb: 1 O at 1.86, 1 O at 1.97, 2 Br at 2.59, 2 Br at 2.67"], "largest_force_left_at_the_top_eV_per_A": 0.003}}, "r²SCAN+rVV10_structure_relaxed_from_a_polar_start": {"cell_A": [[3.8305, 0.0, 0.0], [0.0, 6.9288, 0.0], [0.0, 0.0, 19.0]], "fractional_positions": {"Nb": "0.0285 0.7851 0.5000; 0.0285 0.2149 0.5000", "O": "0.5110 0.7760 0.5000; 0.5110 0.2240 0.5000", "Br": "0.0077 0.0000 0.6111; 0.0077 0.0000 0.3889; 0.0037 0.5000 0.5948; 0.0037 0.5000 0.4052"}}, "run_times": ["r²SCAN+rVV10 relaxation in VASP, 5 runs (8 atoms): 680 to 1,854 s each on 16 vCPUs (AMD EPYC).", "r²SCAN+rVV10 single point and bands in VASP (8 atoms): 851 s on 32 vCPUs (Intel Xeon).", "r²SCAN+rVV10 relaxation in VASP, 5 runs (8 atoms): 582 to 1,847 s each on 32 vCPUs (AMD EPYC).", "r²SCAN+rVV10 elastic band in VASP, 9 runs (8 atoms): 1,973 to 5,379 s each on 32 vCPUs (AMD EPYC).", "r²SCAN+rVV10 Berry phases in VASP (8 atoms): 1,589 s on 32 vCPUs (AMD EPYC).", "r²SCAN relaxation in VASP, 3 runs (8 atoms): 520 to 1,747 s each on 16 vCPUs (AMD EPYC, Intel Xeon).", "r²SCAN single point and bands in VASP (8 atoms): 644 s on 32 vCPUs (AMD EPYC).", "r²SCAN relaxation in VASP, 5 runs (8 atoms): 276 to 1,850 s each on 32 vCPUs (AMD EPYC, Intel Xeon).", "r²SCAN elastic band in VASP, 4 runs (8 atoms): 1,823 to 3,418 s each on 32 vCPUs (AMD EPYC, Intel Xeon).", "r²SCAN Berry phases in VASP (8 atoms): 736 s on 32 vCPUs (AMD EPYC).", "PBEsol relaxation in VASP, 9 runs (8 atoms): 347 to 2,417 s each on 16 vCPUs (AMD EPYC, Intel Xeon).", "PBEsol single point and bands in VASP (8 atoms): 322 s on 32 vCPUs (AMD EPYC).", "PBEsol single point and bands with spin–orbit coupling in VASP (8 atoms): 1,238 s on 32 vCPUs (AMD EPYC).", "PBEsol elastic band in VASP, 3 runs (8 atoms): 1,804 to 1,923 s each on 32 vCPUs (AMD EPYC).", "PBEsol Berry phases in VASP (8 atoms): 649 s on 32 vCPUs (AMD EPYC).", "LDA relaxation in VASP, 5 runs (8 atoms): 84 to 1,164 s each on 16 vCPUs (AMD EPYC).", "LDA single point and bands in VASP (8 atoms): 341 s on 32 vCPUs (AMD EPYC).", "HSE06 single point in VASP, 5 runs (8 atoms): 642 to 1,084 s each on 32 vCPUs (AMD EPYC, Intel Xeon).", "r²SCAN+rVV10 single points with spin in VASP (8 atoms): 932 s on 32 vCPUs (AMD EPYC).", "r²SCAN+rVV10 single points with spin in VASP (8 atoms): 1,892 s on 16 vCPUs (AMD EPYC).", "HSE06 Berry phases in VASP (8 atoms): 1,832 s on 16 vCPUs (Intel Xeon)."]}